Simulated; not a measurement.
{"formula": "YbPdPb", "space_group": "P-62m", "property": "surface energy and work function", "of": {"face": "(1 1 -2 0)", "terminations": ["2 Pb, with 3 Pd at 1.07 Å beneath it as cut", "Pb, with 2 Yb at 0.57 Å beneath it as cut"]}, "method": {"name": "r²SCAN on a slab", "program": "dft", "known_error": "In our r²SCAN tests, work functions were 0.2 eV too low on average and up to 0.7 (37 faces of 16 crystals), and five elements' mean surface energies within 21% of measurement; compounds' are untested."}, "notes": ["The surface stress is rough: in our test on one face of a metal, it went from 0.8 to 1.9 N/m with the mesh and the thickness.", "The cut breaks 19.3 Yb–Pb (3.22 to 3.36 Å), 9.7 Yb–Pd (3.07 to 3.14 Å) and 7.7 Pd–Pb (2.90 Å) bonds per nm², for the two new faces together.", "The slab's two sides differ, so its energy and stress are their means, and any pair of numbers is in the order of the terminations.", "The slab is bare and stoichiometric. A learned potential (PET-OMat) chose its cut and starting positions, from which r²SCAN relaxed it, with its middle held. A reconstruction may have been missed, and no other thickness was tried.", "The values leave out spin–orbit coupling.", "The remaining notes are on the crystal's structure and ground state.", "r²SCAN binds trivalent Yb too weakly, by about 0.6 eV for each Yb atom beyond its usual error, and divalent YbCl₂ by 0.4, in our tests against measurement. It also puts Yb's filled 4f levels too high, which narrows the gap of a compound of divalent Yb or closes it."], "caution": "The crystal's structure or ground state is in some doubt; see the notes after the results.", "structure": {"cell": {"a": 7.887, "c": 3.788}, "sites": [["Yb", "3f", 0.3979, 0, 0], ["Pd", "1a", 0, 0, 0], ["Pd", "2d", "1/3", "2/3", 0.5], ["Pb", "3g", 0.7282, 0, 0.5]], "relaxed_in": "r²SCAN", "starting_structure": "a calculated one from the Materials Project", "slab": {"atoms": 27, "thickness_A": 11.8, "surface_cell": {"a": 3.79, "b": 13.66, "gamma": 90.0}}}, "values": {"mean_surface_energy_J_per_m2": 1.05, "work_function_eV": [3.95, 3.29], "mean_tensile_surface_stress_averaged_over_directions_N_per_m": 0.8, "outer_atoms_move_out_from_slab_middle_A": [{"Pb": 0.09}, {"Pb": -0.04}]}, "ground_state": {"method": "r²SCAN", "program": "dft", "energy_above_hull_meV_per_atom": 0, "magnetic_order": "none"}, "notes_on_the_results": {"notes": ["Another cut of this face gives 0.99 J/m², as the mean of its two sides.", "The remaining notes are on the crystal's structure and ground state.", "Learned potentials relaxed some other structures of this formula and put them higher, and DFT didn't calculate them, so one may still be lower.", "Spin–orbit coupling takes the ground state's density of states at the Fermi level from 1.00 to 2.64 per eV per atom. So large a change may come from a sharp peak, and is then unreliable."]}, "run_times": {"this_property": ["The learned potential PET-OMat, first guess at the structure, which DFT may not use (9 atoms): 13 s on 4 vCPUs (AMD EPYC).", "The learned potential PET-OMat, screening and relaxations of candidate slabs, 3 runs (at most 112 atoms): from 41 s (1 face) to 3.4 min (10 faces) on 16 vCPUs, summing to 5.2 min.", "r²SCAN relaxation in a fixed cell, 6 runs (cell with vacuum): from 36 s (18 atoms, 50 k-points, 5 steps) to 8.2 min (72 atoms, 15 k-points, 7 steps) on 16 vCPUs, summing to 14 min.", "r²SCAN single point, 8 runs: from 37 s (18 atoms, 105 k-points, cell with vacuum) to 6.3 min (72 atoms, 28 k-points, cell with vacuum) on 16 vCPUs (AMD EPYC), summing to 16 min.", "r²SCAN single point, 3 runs (9 atoms): from 2.1 min (1,020 k-points) to 2.5 min (1,176 k-points) on 4 vCPUs (AMD EPYC), summing to 6.7 min.", "Together these used 9.7 vCPU-hours.", "These runs were for 6 cuts of its faces together."]}}